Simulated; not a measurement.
{"formula": "Zr2TiNi3PdAs4", "space_group": "Pm", "property": "electric field gradients and quadrupole couplings", "method": {"name": "r²SCAN", "program": "our DFT code", "known_error": "In our tests on 74 crystals, 83 quadrupole couplings of various elements lay typically 10% from the measured ones, and within 25% four times in five, though small ones can be far off."}, "notes": ["The gradients are for atoms at rest. Vzz is the tensor's principal value of largest size. A coupling is the size of eQVzz/h, for the isotope's tabulated quadrupole moment Q (Stone, IAEA, INDC(NDS)-0833, 2021). A site's number counts its element's sites in the structure's order."], "caution": "Some of these results are doubtful; see the notes after them.", "values": {"sites": {"Zr1": {"Vzz_1e21_V_per_m2": -2.3, "asymmetry": 0.46, "isotope": "91Zr", "quadrupole_coupling_size_MHz": 9.81, "highest_NQR_line_MHz": 2.83}, "Zr2": {"Vzz_1e21_V_per_m2": 4.87, "asymmetry": 0.97, "isotope": "91Zr", "quadrupole_coupling_size_MHz": 20.7, "highest_NQR_line_MHz": 5.51}, "Ti": {"Vzz_1e21_V_per_m2": -1.87, "asymmetry": 0.44, "isotope": "49Ti", "quadrupole_coupling_size_MHz": 11.2, "highest_NQR_line_MHz": 2.34}, "Ni1": {"Vzz_1e21_V_per_m2": -1.51, "asymmetry": 0.01, "isotope": "61Ni", "quadrupole_coupling_size_MHz": 5.9, "highest_NQR_line_MHz": 2.95}, "Ni2": {"Vzz_1e21_V_per_m2": 3.67, "asymmetry": 0.55, "isotope": "61Ni", "quadrupole_coupling_size_MHz": 14.4, "highest_NQR_line_MHz": 7.54}, "Ni3": {"Vzz_1e21_V_per_m2": 1.61, "asymmetry": 0.26, "isotope": "61Ni", "quadrupole_coupling_size_MHz": 6.32, "highest_NQR_line_MHz": 3.2}, "Pd": {"Vzz_1e21_V_per_m2": null}, "As1": {"Vzz_1e21_V_per_m2": -15.2, "asymmetry": 0.76, "Vzz_axis": "towards a neighbouring Zr", "isotope": "75As", "quadrupole_coupling_size_MHz": 114, "highest_NQR_line_MHz": 62.2}, "As2": {"Vzz_1e21_V_per_m2": -4.48, "asymmetry": 0.71, "Vzz_axis": "along b", "isotope": "75As", "quadrupole_coupling_size_MHz": 33.7, "highest_NQR_line_MHz": 18.2}, "As3": {"Vzz_1e21_V_per_m2": 5.08, "asymmetry": 0.64, "Vzz_axis": "at 56° to its shortest bond (to Ni)", "isotope": "75As", "quadrupole_coupling_size_MHz": 38.2, "highest_NQR_line_MHz": 20.4}, "As4": {"Vzz_1e21_V_per_m2": 11.1, "asymmetry": 0.33, "Vzz_axis": "towards a neighbouring Ni", "isotope": "75As", "quadrupole_coupling_size_MHz": 83.4, "highest_NQR_line_MHz": 42.5}}}, "structure": {"cell": {"a": 6.365, "b": 3.805, "c": 7.352, "beta": 90.44}, "sites": [["Zr", "1a", 0, 0, 0], ["Zr", "1b", 0.4482, 0.5, 0.4981], ["Ti", "1a", 0.5043, 0, 0.8639], ["Ni", "1a", 0.1251, 0, 0.6278], ["Ni", "1b", 0.3265, 0.5, 0.1225], ["Ni", "1b", 0.8378, 0.5, 0.7356], ["Pd", "1a", 0.6024, 0, 0.2439], ["As", "1a", 0.1995, 0, 0.3121], ["As", "1a", 0.7503, 0, 0.5698], ["As", "1b", 0.2185, 0.5, 0.808], ["As", "1b", 0.7064, 0.5, 0.0411]], "relaxed_in": "r²SCAN", "starting_structure": "a calculated one from the Open Quantum Materials Database"}, "ground_state": {"method": "r²SCAN", "program": "our DFT code", "energy_above_hull_meV_per_atom": 43, "magnetic_order": "none"}, "notes_on_the_results": {"notes": ["In 10²¹ V/m², Vzz comes out as −2.85 (asymmetry 0.34) at Pd. That isn't given as a value, since it's what is left of large parts that cancel, on which our codes have disagreed.", "By Löwdin's projections, As1's p orbital along the axis of Vzz holds 1.36 electrons, and the two across it 1.23 each on average; As3's p orbital along the axis of Vzz holds 1.32 electrons, and the two across it 1.33 each on average; As4's p orbital along the axis of Vzz holds 1.25 electrons, and the two across it 1.33 each on average. These counts move charge from anions to cations, so they compare only between sites with like neighbours, and to about 0.03 electron. In our tests an imbalance of under 0.2 electron followed the gradient poorly.", "The gradient at Ni1, Ni2 and Ni3 is less sure than the known error says. In our repeats of gradients over 0.3 × 10²¹ V/m² that passed our other checks, our DFT code's and VASP's sizes differed by over a quarter at 17 of 48 sites of Ni and 12 of 44 of Ir, against 4% of all others.", "At Zr1, Zr2, Ti, Ni1, Ni2 and Ni3, a coarser mesh of k-points may change the gradient by up to a quarter, or by 0.04 × 10²¹ V/m² where it is small.", "Where the asymmetry is near 1, Vzz's sign and axis say little."]}, "run_times": {"this_property": ["Our DFT code, r²SCAN single point with electric field gradients, 2 runs (11 atoms): 45 s (480 k-points) and 77 s (1,008 k-points) on 16 vCPUs (Intel Xeon).", "Our DFT code, r²SCAN single point (11 atoms, 480 k-points): 56 s on 16 vCPUs (Intel Xeon).", "Together these used 47 vCPU-minutes."]}}